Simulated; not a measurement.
{"material": "amorphous Hf₀.₆Ga₀.₄O₁.₈ on Si", "family": "amorphous insulators on silicon, germanium and other cubic channels", "design": {"channel": "Si", "host": "Hf", "guest": "Ga", "share": 0.4, "nitrogen": 0}, "what": "one cell of amorphous Hf₀.₆Ga₀.₄O₁.₈", "formula": "Ga16Hf24O72", "method": "Quenched from the melt with the learned potential PET-MAD, which also gave the vibrations, and relaxed with its cell in r²SCAN (our DFT code). The gap with vibrations is from one snapshot, so its difference from the gap at rest is noisy. A gap is at Γ. It passes over one filled level for every 20 anions, and up to as many empty ones that are spread over fewer than ten atoms. The optical permittivity is from r²SCAN in VASP.", "check_against_measurements": {"summary": "This method failed its check, against internal photoemission from one group on 12 channels and photoemission from seven groups on silicon. Between channels, a change in the insulator's conduction edge over the channel's valence edge was 0.68 eV off (root mean square), where 0.5 was allowed and predicting no change gives 0.70. A change of insulator was 0.69 eV off for electrons, against 0.64, and 0.87 for holes, against 0.92. Without silica, both were about twice as far off as predicting no change. Against internal photoemission, the conduction edges of insulators other than silica lay 0.5 eV too low on silicon, on average, and 0.5 eV too high on germanium. Barriers for holes were 0.7 eV too high on average, and Al₂O₃'s and HfO₂'s on silicon 0.9 to 2.3 eV too high. Nine of the alloy channels weren't compared, SiGe among them. The channel's gap, which the barrier for electrons subtracts, is unchecked, as are the density, the permittivity and the bonds.", "properties": {}}, "caveats": ["By our own rule, a cell is partly crystallised if its cations' strongest Bragg peak is over half a perfect crystal's. Glassy ones have 0.15 to 0.4 of it, and some lie between.", "The hybrid's gaps of these glasses can miss those of real films by about 2 eV either way. Silica's is 9.9 eV against a measured 8.9 (Afanas'ev and Stesmans, 2000)."], "quench_ps": 14.1, "partly_crystallised": false, "density_g_cm3": 6.796, "optical_permittivity_zz": 3.453, "gap_ev": {"r2scan": 3.908, "hse06": 4.992, "dielectric_dependent_pbe0": 6.125, "dielectric_dependent_pbe0_with_vibrations": 5.976}, "cations": {"Ga": {"anions_around": 4.188, "median_bond_angstrom": 1.87}, "Hf": {"anions_around": 6.167, "median_bond_angstrom": 2.105}}, "largest_force_left_ev_angstrom": 0.037, "structure_from_learned_potential": {"lattice_angstrom": [[11.691, 0.0, 0.0], [0.0, 11.691, 0.0], [0.0, 0.0, 11.691]], "sites_fractional": [["Ga", 0.1337, 0.6164, 0.3371], ["O", 0.6216, 0.9464, 0.3958], ["Hf", 0.6876, 0.1245, 0.8297], ["O", 0.7142, 0.4906, 0.7739], ["Hf", 0.908, 0.4853, 0.4838], ["Ga", 0.2125, 0.3654, 0.5863], ["Ga", 0.644, 0.9204, 0.0223], ["O", 0.9446, 0.5658, 0.7918], ["O", 0.0614, 0.7846, 0.8652], ["O", 0.5635, 0.0374, 0.9198], ["O", 0.8729, 0.3784, 0.6062], ["Hf", 0.6364, 0.5467, 0.4028], ["Hf", 0.7309, 0.9778, 0.2582], ["O", 0.6655, 0.699, 0.3275], ["O", 0.6094, 0.397, 0.3193], ["O", 0.001, 0.0069, 0.8817], ["O", 0.102, 0.4568, 0.6601], ["Hf", 0.7077, 0.5543, 0.9575], ["O", 0.1585, 0.2513, 0.4946], ["Ga", 0.3219, 0.6981, 0.1149], ["O", 0.0065, 0.6945, 0.2803], ["O", 0.6023, 0.0211, 0.1426], ["Ga", 0.6454, 0.5723, 0.6617], ["Hf", 0.4321, 0.4574, 0.9306], ["O", 0.6702, 0.2155, 0.9804], ["O", 0.8107, 0.4171, 0.9485], ["O", 0.7821, 0.9711, 0.9405], ["O", 0.9352, 0.1832, 0.0028], ["O", 0.8167, 0.5381, 0.3313], ["O", 0.8386, 0.2185, 0.7995], ["Hf", 0.2297, 0.8673, 0.4713], ["Hf", 0.3978, 0.6366, 0.5583], ["O", 0.9575, 0.6326, 0.5674], ["O", 0.1127, 0.8029, 0.6083], ["O", 0.0116, 0.3526, 0.8554], ["Hf", 0.86, 0.3953, 0.7743], ["Ga", 0.8769, 0.4213, 0.2352], ["O", 0.5093, 0.6527, 0.6876], ["Hf", 0.2306, 0.7397, 0.885], ["O", 0.569, 0.4499, 0.045], ["O", 0.2127, 0.922, 0.8262], ["O", 0.2862, 0.5108, 0.5603], ["Hf", 0.0566, 0.9079, 0.7357], ["Ga", 0.9565, 0.6945, 0.9351], ["O", 0.3722, 0.0914, 0.7879], ["O", 0.7224, 0.1541, 0.3122], ["Ga", 0.8771, 0.6734, 0.6931], ["Hf", 0.364, 0.9435, 0.7069], ["Hf", 0.5129, 0.8054, 0.3246], ["Hf", 0.7522, 0.8536, 0.8011], ["O", 0.5233, 0.2388, 0.1926], ["Ga", 0.6181, 0.3648, 0.1595], ["O", 0.3384, 0.7889, 0.6007], ["O", 0.6118, 0.8199, 0.8985], ["Hf", 0.1171, 0.485, 0.8326], ["Hf", 0.0052, 0.8782, 0.231], ["Ga", 0.0537, 0.6093, 0.1285], ["O", 0.8981, 0.3344, 0.3746], ["Hf", 0.2094, 0.9935, 0.9949], ["O", 0.2424, 0.8177, 0.0411], ["O", 0.3827, 0.8084, 0.826], ["O", 0.6046, 0.192, 0.6958], ["O", 0.8524, 0.8542, 0.3132], ["O", 0.0881, 0.5972, 0.9707], ["O", 0.9517, 0.7421, 0.0925], ["O", 0.0028, 0.4689, 0.167], ["O", 0.1749, 0.1547, 0.9282], ["O", 0.7024, 0.8332, 0.1506], ["O", 0.4497, 0.747, 0.1831], ["O", 0.504, 0.9634, 0.6202], ["O", 0.4868, 0.6536, 0.4165], ["O", 0.5478, 0.2024, 0.4849], ["O", 0.8029, 0.6997, 0.9074], ["O", 0.5424, 0.4757, 0.5515], ["Hf", 0.4962, 0.1371, 0.0445], ["O", 0.114, 0.9098, 0.3527], ["O", 0.1999, 0.6275, 0.7543], ["Hf", 0.807, 0.701, 0.228], ["Hf", 0.132, 0.6216, 0.5895], ["O", 0.3736, 0.8747, 0.3827], ["O", 0.8811, 0.0089, 0.1745], ["O", 0.7945, 0.1092, 0.5271], ["O", 0.205, 0.6189, 0.1948], ["O", 0.5469, 0.595, 0.9059], ["O", 0.0776, 0.5116, 0.4384], ["O", 0.7546, 0.5867, 0.1156], ["O", 0.3519, 0.0509, 0.0609], ["O", 0.7109, 0.9919, 0.7112], ["O", 0.0277, 0.0695, 0.6747], ["O", 0.2663, 0.4111, 0.87], ["Ga", 0.8119, 0.2755, 0.017], ["Hf", 0.0192, 0.1741, 0.8313], ["O", 0.3334, 0.6136, 0.9766], ["O", 0.1548, 0.2336, 0.7287], ["O", 0.9041, 0.8292, 0.7228], ["O", 0.2218, 0.6891, 0.4454], ["Ga", 0.5842, 0.2312, 0.3378], ["O", 0.7233, 0.7144, 0.6925], ["Ga", 0.1496, 0.137, 0.5961], ["Ga", 0.5084, 0.7229, 0.8321], ["Hf", 0.2987, 0.2335, 0.831], ["Ga", 0.8285, 0.2075, 0.4207], ["O", 0.3451, 0.2913, 0.6508], ["O", 0.7437, 0.5554, 0.5322], ["O", 0.2415, 0.0043, 0.5871], ["O", 0.7734, 0.3309, 0.1614], ["Ga", 0.926, 0.0254, 0.0233], ["O", 0.417, 0.2756, 0.9649], ["O", 0.4923, 0.4042, 0.7833], ["Hf", 0.5071, 0.3237, 0.6365], ["Hf", 0.6292, 0.054, 0.5548], ["O", 0.075, 0.9732, 0.0975]]}, "structure_after_r2scan": {"lattice_angstrom": [[11.828, 0.023, -0.077], [0.023, 11.468, -0.199], [-0.077, -0.199, 11.805]], "sites_fractional": [["Ga", 0.1096, 0.6075, 0.3285], ["O", 0.6147, 0.9488, 0.3899], ["Hf", 0.6847, 0.1278, 0.8299], ["O", 0.7131, 0.4875, 0.7752], ["Hf", 0.9059, 0.4794, 0.4867], ["Ga", 0.2135, 0.3617, 0.576], ["Ga", 0.6533, 0.9215, 0.0208], ["O", 0.9455, 0.5614, 0.7846], ["O", 0.0707, 0.7808, 0.8655], ["O", 0.566, 0.0388, 0.9171], ["O", 0.8711, 0.37, 0.6049], ["Hf", 0.6373, 0.5486, 0.4029], ["Hf", 0.7277, 0.982, 0.2567], ["O", 0.6619, 0.6991, 0.3248], ["O", 0.6104, 0.3986, 0.3156], ["O", 0.0141, 0.0057, 0.8933], ["O", 0.1037, 0.4526, 0.6514], ["Hf", 0.7119, 0.5582, 0.9608], ["O", 0.1533, 0.2394, 0.4948], ["Ga", 0.3142, 0.7033, 0.1188], ["O", 0.9884, 0.7029, 0.2874], ["O", 0.6017, 0.0212, 0.1376], ["Ga", 0.6491, 0.5698, 0.6629], ["Hf", 0.4364, 0.4581, 0.934], ["O", 0.6719, 0.2234, 0.9801], ["O", 0.8167, 0.4218, 0.9466], ["O", 0.7869, 0.9771, 0.9398], ["O", 0.9406, 0.1893, 0.0047], ["O", 0.8151, 0.5378, 0.3362], ["O", 0.8377, 0.2154, 0.8038], ["Hf", 0.221, 0.8626, 0.4685], ["Hf", 0.404, 0.6272, 0.5633], ["O", 0.9582, 0.6318, 0.5675], ["O", 0.1108, 0.8021, 0.6084], ["O", 0.0115, 0.3531, 0.8498], ["Hf", 0.8592, 0.3935, 0.7723], ["Ga", 0.8805, 0.4228, 0.2379], ["O", 0.5152, 0.6527, 0.6911], ["Hf", 0.2408, 0.74, 0.8815], ["O", 0.5762, 0.452, 0.047], ["O", 0.2173, 0.9217, 0.8264], ["O", 0.2854, 0.5072, 0.5486], ["Hf", 0.0614, 0.9045, 0.7394], ["Ga", 0.9619, 0.698, 0.9331], ["O", 0.3777, 0.0929, 0.7833], ["O", 0.7178, 0.1602, 0.3122], ["Ga", 0.8803, 0.6719, 0.6926], ["Hf", 0.3657, 0.9408, 0.703], ["Hf", 0.5054, 0.8067, 0.3338], ["Hf", 0.7563, 0.8555, 0.8009], ["O", 0.5229, 0.2379, 0.1901], ["Ga", 0.6237, 0.3576, 0.1543], ["O", 0.3318, 0.7771, 0.5985], ["O", 0.6201, 0.8192, 0.8973], ["Hf", 0.1208, 0.4814, 0.8224], ["Hf", 0.9998, 0.8839, 0.2335], ["Ga", 0.0532, 0.6083, 0.118], ["O", 0.8978, 0.3298, 0.3726], ["Hf", 0.2, 0.9958, 0.996], ["O", 0.2419, 0.8217, 0.0384], ["O", 0.3885, 0.809, 0.8239], ["O", 0.6036, 0.1917, 0.6931], ["O", 0.8472, 0.8666, 0.316], ["O", 0.081, 0.585, 0.9654], ["O", 0.9656, 0.7474, 0.0908], ["O", 0.0135, 0.4788, 0.193], ["O", 0.1787, 0.1604, 0.9289], ["O", 0.7117, 0.8334, 0.145], ["O", 0.4418, 0.7474, 0.1912], ["O", 0.5019, 0.9586, 0.614], ["O", 0.4899, 0.6554, 0.4252], ["O", 0.5454, 0.2038, 0.4827], ["O", 0.8095, 0.7003, 0.9081], ["O", 0.5403, 0.4732, 0.5534], ["Hf", 0.4907, 0.1332, 0.0424], ["O", 0.1085, 0.9168, 0.3556], ["O", 0.2028, 0.6255, 0.7508], ["Hf", 0.807, 0.7035, 0.2365], ["Hf", 0.1333, 0.6208, 0.5823], ["O", 0.3662, 0.8747, 0.39], ["O", 0.8773, 0.0154, 0.1751], ["O", 0.7883, 0.1056, 0.5226], ["O", 0.1933, 0.6318, 0.1935], ["O", 0.5489, 0.5965, 0.9116], ["O", 0.0703, 0.5046, 0.4363], ["O", 0.7726, 0.5866, 0.115], ["O", 0.3473, 0.0515, 0.0558], ["O", 0.7078, 0.99, 0.7105], ["O", 0.0262, 0.0666, 0.6825], ["O", 0.2697, 0.414, 0.8686], ["Ga", 0.8154, 0.2796, 0.0125], ["Hf", 0.0227, 0.1743, 0.8359], ["O", 0.3342, 0.6159, 0.9794], ["O", 0.1559, 0.2318, 0.732], ["O", 0.9086, 0.8292, 0.7319], ["O", 0.201, 0.6872, 0.4348], ["Ga", 0.5791, 0.2349, 0.3372], ["O", 0.7283, 0.7134, 0.6916], ["Ga", 0.1452, 0.1325, 0.601], ["Ga", 0.5133, 0.723, 0.8353], ["Hf", 0.2994, 0.2347, 0.8316], ["Ga", 0.8241, 0.2078, 0.4234], ["O", 0.3421, 0.2907, 0.6456], ["O", 0.7421, 0.549, 0.5338], ["O", 0.238, 0.9991, 0.5925], ["O", 0.7795, 0.333, 0.1587], ["Ga", 0.9297, 0.0307, 0.0292], ["O", 0.4187, 0.2765, 0.9663], ["O", 0.4889, 0.4011, 0.785], ["Hf", 0.5022, 0.3219, 0.635], ["Hf", 0.6262, 0.054, 0.5558], ["O", 0.0744, 0.9799, 0.1066]]}, "run_times": ["r²SCAN and HSE06 on the channel's crystal in our DFT code (8 atoms): 26 s on 16 vCPUs (Intel Xeon).", "melt, quench and vibrations of the glass with PET-MAD, 6 runs (112 atoms): 1,640 to 2,486 s each on 4 vCPUs (AMD EPYC).", "r²SCAN relaxation of the glass in our DFT code, 6 runs (112 atoms): 163 to 326 s each on 16 vCPUs (AMD EPYC, Intel Xeon).", "levels of the glass in our DFT code, once with HSE06 and twice with dielectric-dependent PBE0, 6 runs (112 atoms): 487 to 642 s each on 16 vCPUs (AMD EPYC).", "melt and quench of the insulator on the channel with PET-MAD, 10 runs (216 atoms): 595 to 1,636 s each on 16 vCPUs (AMD EPYC, Intel Xeon).", "r²SCAN relaxation of the stack in our DFT code, 10 runs (216 atoms): 131 to 555 s each on 16 vCPUs (AMD EPYC, Intel Xeon)."]}